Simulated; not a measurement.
{"step": "EtCpH* → (EtCp)* + H*", "abbreviations": {"EtCpH": "1-ethylcyclopentadiene, C7H10", "EtCp": "ethylcyclopentadienyl, C7H9"}, "face": "NiAl(100)", "about": "Part of a network of reactions for the thermal atomic layer deposition of NiAl on itself. The slab was cut from the crystal at rev-vdW-DF2's lattice (a = 2.881 Å), and is 8.6 Å thick, with its lowest 57% of atoms held and Al outermost. In rev-vdW-DF2 its surface energy is 26% above that of the lowest face that was tried, (110), at chemical potentials midway between those of the film's equilibria with its two neighbouring solids. In rev-vdW-DF2's tests of this slab with Cl, CO and an adatom, a finer k-mesh than the energies' moved an energy of adsorption by up to 0.02 eV (1.4%), a wider cell (where the site was the same) by 0.007 eV (0.4%), and more held layers by 0.03 eV (1.9%), where the percentages are of those energies' mean size.", "method": "Plane-wave PAW DFT in our DFT code. rev-vdW-DF2 made the structures and vibrations, from starts that learned potentials proposed, and r²SCAN+rVV10, optB88-vdW and RPBE are single points on those structures. optB88-vdW is close kin to rev-vdW-DF2, so their agreement shows little, and RPBE has no dispersion, so it binds large fragments too weakly. A star marks what is adsorbed. Each fragment is alone in its cell on a clean face, where a film that grows is crowded and rough. Energies are electronic, with no zero-point energy unless they say so. The slab is Al48Ni36, with its lowest 48 atoms held, in a cell of 1.00 nm² by 27.5 Å, with a dipole correction. Its k-mesh is 2×2 shifted for structures and 3×3 shifted for energies, which are extrapolated from a Gaussian smearing of 0.2 eV. Each energy had a search for lower electronic states. rev-vdW-DF2's also tested for a magnet, and the other methods have spin only where it found one. Wavenumbers are with the slab held still, so by the reduced mass the stretch of a bond to one of its atoms is too low, by up to about half where that atom is much the lighter. Reactants and products are each at their lowest found, and apart, from runs that aren't among those timed here. Free molecules and solids were relaxed in rev-vdW-DF2 too, in cells and meshes of their own, and each method has one cutoff for them and the slab. Atoms count as bonded within 1.22 times the sum of their covalent radii plus 0.1 Å, and hollows of different stacking aren't told apart.", "search": "The learned potential PET-MAD began 18 scans and 40 guesses with the bonds half made, and refined the lowest, which it also tried at 24 other places. Another learned potential climbed from 32 copies of the lowest tops. DFT tried 4 of the lowest paths, and a lower one may exist. Moves between sites and conformers are taken to be faster than the step. One calculator jumped between all these structures, which is the likely cause of any warning on its trajectory's energy.", "known_errors": ["Against 15 barriers of small molecules on Ru, Rh, Ir and NiAl, derived from measurements (three are those of functionals that match molecular beams, one of them RPBE), the mean absolute error was 0.41 eV (46% of the mean size) in rev-vdW-DF2, 0.50 (55%) in r²SCAN+rVV10, 0.35 (39%) in optB88-vdW and 0.16 (18%) in RPBE. On average rev-vdW-DF2 put the 7 from the gas 0.56 eV (77%) too low, the 5 splittings on the surface 0.29 eV (31%) too low and the 3 recombinations 0.28 eV (22%) too high. In rev-vdW-DF2, 29 differences between them of over 0.2 eV (0.87 on average) were 58% off, and 86% had the right sign. So rev-vdW-DF2 missed our pass mark (0.2 eV and 25%, with differences under 50% off and 85% right in sign). RPBE met it. Trends between faces are barely tested. No measured case had a halogen, a precursor or a large ligand, or was on Mo or a silicide.", "A random 162 steps were searched again on PET-MAD alone, about three times as hard and from another seed. In rev-vdW-DF2 its top was over 0.1 eV lower (about 14% of a typical barrier) in 24, and that much higher in 11. Only 10 of the lower ones were converged saddles that lead to the products, and those were at most 0.5 eV lower.", "As a test of the program alone, VASP made r²SCAN+rVV10 single points on the same structures for 1099 steps of smaller fragments without spin. Its barriers differed from our DFT code's by a mean 0.004 eV (0.6% of their mean size), and by at most 0.03."], "outcome": "The top is a saddle that was converged on DFT's forces, with a negative curvature along its mode. DFT relaxations from its two sides gave the structures before and after it. Those could stop at 0.05 eV/Å, so either may be a shelf and no true minimum.", "top_above_the_reactants_eV": {"rev-vdW-DF2": 1.0, "r²SCAN+rVV10": 0.97, "optB88-vdW": 1.01, "RPBE": 0.81, "range": "0.20 eV, 21% of their mean size (0.04 eV without RPBE)"}, "top_above_the_free_molecule_eV": {"rev-vdW-DF2": -1.73, "r²SCAN+rVV10": -1.84, "optB88-vdW": -1.81, "RPBE": -0.49, "range": "1.35 eV, 92% of their mean size (0.11 eV without RPBE)", "signs": "agree"}, "reaction_energy_eV": {"rev-vdW-DF2": -0.22, "r²SCAN+rVV10": -0.33, "optB88-vdW": -0.24, "RPBE": -0.24, "range": "0.11 eV, 43% of their mean size (0.11 eV without RPBE)", "signs": "agree"}, "rates": {"about": "By transition-state theory, at kT/h over the highest in free energy of the top and the two sides, with no tunnelling, diffusion or count of equivalent paths. Where two fragments meet, a constant is per site, and is to be multiplied by both coverages. The adsorbate's atoms vibrate harmonically on a rigid slab, with imaginary modes and those under 50 cm⁻¹ raised to that, which understates the entropy of what is loosely bound.", "°C": [200, 300, 400], "forward": {"rev-vdW-DF2_zero_point_change_to_the_top_eV": -0.12, "rev-vdW-DF2_prefactor_over_the_top_at_300_°C_per_s": "6.1e+13", "log10_rate_constant_per_s": {"rev-vdW-DF2": [4.4, 6.1, 7.3], "r²SCAN+rVV10": [4.6, 6.3, 7.5], "optB88-vdW": [4.2, 6.0, 7.2], "RPBE": [6.3, 7.7, 8.7], "range": [2.1, 1.7, 1.5], "range_without_RPBE": [0.4, 0.3, 0.3]}}, "backward": {"rev-vdW-DF2_zero_point_change_to_the_top_eV": 0.02, "rev-vdW-DF2_prefactor_over_the_top_at_300_°C_per_s": "1.1e+13", "log10_rate_constant_per_s": {"rev-vdW-DF2": [-0.2, 2.2, 3.8], "r²SCAN+rVV10": [-1.0, 1.5, 3.2], "optB88-vdW": [-0.5, 1.9, 3.6], "RPBE": [1.6, 3.6, 5.0], "range": [2.6, 2.1, 1.8], "range_without_RPBE": [0.8, 0.7, 0.6]}}, "from_the_gas": {"about": "Of an ideal gas that is trapped at every collision, and then either leaves or takes this step, on 15 sites a nm².", "collisions_per_site_and_s_at_10_Pa": [8300.0, 7600.0, 7000.0], "log10_chance_per_collision": {"rev-vdW-DF2": [0.0, 0.0, 0.0], "r²SCAN+rVV10": [0.0, 0.0, 0.0], "optB88-vdW": [0.0, 0.0, 0.0], "RPBE": [-0.1, -0.4, -1.0], "range": [0.1, 0.4, 1.0], "range_without_RPBE": [0.0, 0.0, 0.0]}}}, "in_rev-vdW-DF2": {"apart": {"EtCpH*": "C to 1 Al (×4)", "(EtCp)*": "C to 1 Al (×4)", "H*": "H to 1 Al"}, "along_the_path": {"before": {"eV_against_the_top_on_the_structures_mesh": -0.44, "parting_C15–H17_Å": 1.14, "bonded": "C to 1 Al (×2)"}, "top": {"eV_against_the_top_on_the_structures_mesh": 0.0, "parting_C15–H17_Å": 1.66, "bonded": "C to 1 Al (×2); H to 1 Al"}, "after": {"eV_against_the_top_on_the_structures_mesh": -0.29, "parting_C15–H17_Å": 2.61, "bonded": "C to 1 Al (×2); H to 1 Al"}}, "at_the_top": {"bonds_to_the_slab_Å": {"C11–Al(s)": [2.07], "C13–Al(s)": [2.14], "H17–Al(s)": [1.67]}, "own_bonds_Å": {"C1–C5": 1.53, "C5–C8": 1.5, "C8–C9": 1.38, "C9–C11": 1.46, "C11–C13": 1.53, "C8–C15": 1.44, "C13–C15": 1.46}, "bader_charge_e": -1.54, "bader_charges_e": {"C1": 0.03, "C5": 0.05, "C8": -0.02, "C9": -0.1, "C11": -0.54, "C13": -0.49, "C15": -0.02}, "work_function_eV": {"clean": 4.22, "with_it": 3.7}, "largest_move_of_a_slab_atom_Å": 0.13, "wavenumbers_cm-1": "636i 61 64 95 125 142 192 241 271 327 381 433 536 595 611 708 756 776 781 825 840 885 903 916 981 986 1034 1052 1066 1142 1192 1201 1243 1272 1306 1358 1367 1411 1446 1451 1494 1562 2850 2925 2932 2940 2970 2990 3009 3066 3087", "structure_Å": "C1 0.00 0.00 3.97; H2 0.35 0.54 3.07; H3 -0.87 0.54 4.36; H4 0.80 0.04 4.72; C5 -0.37 -1.44 3.63; H6 -1.21 -1.45 2.90; H7 -0.77 -1.95 4.52; C8 0.73 -2.26 3.05; C9 1.99 -1.86 2.65; H10 2.39 -0.85 2.78; C11 2.77 -2.95 2.05; H12 3.76 -3.12 2.50; C13 1.82 -4.15 2.11; H14 2.23 -5.07 2.56; C15 0.59 -3.66 2.73; H16 -0.11 -4.32 3.23; H17 -0.64 -3.47 1.63; Al(s) 3.15 -2.49 0.08; Al(s) 1.56 -4.85 0.11; Al(s) -0.89 -3.25 0.00"}}, "notes": ["No barrier was sought between the gas and its adsorbed state."], "run_times": ["a search for a fragment's poses with the learned potential PET-MAD (101 atoms): 857 s on 16 vCPUs (Intel Xeon).", "a search for a step's saddles with the learned potential PET-MAD (101 atoms): 667 s on 16 vCPUs (AMD EPYC).", "rev-vdW-DF2 search for a saddle and its ends in our DFT code, with the learned potential PET-MAD choosing the steps, 2 runs (101 atoms): 308 to 672 s each on 16 vCPUs (AMD EPYC).", "rev-vdW-DF2 relaxation of a slab in our DFT code (84 atoms): 53 s on 16 vCPUs (Intel Xeon).", "rev-vdW-DF2 single point on a slab in our DFT code, with a search for lower electronic states, 3 runs (84 to 101 atoms): 37 to 568 s each on 16 vCPUs (AMD EPYC, Intel Xeon).", "r²SCAN+rVV10 single point on a slab in our DFT code, with a search for lower electronic states, 2 runs (84 to 101 atoms): 130 to 215 s each on 16 vCPUs (AMD EPYC, Intel Xeon).", "optB88-vdW single point on a slab in our DFT code, with a search for lower electronic states, 2 runs (84 to 101 atoms): 45 to 73 s each on 16 vCPUs (AMD EPYC, Intel Xeon).", "RPBE single point on a slab in our DFT code, with a search for lower electronic states, 2 runs (84 to 101 atoms): 44 to 110 s each on 16 vCPUs (Intel Xeon).", "searches for saddles and their ends with a learned potential, and not DFT (101 atoms): 8 s on one shared H100.", "rev-vdW-DF2 force constants of an adsorbate by finite differences in our DFT code, 3 runs (101 atoms): 335 to 1,599 s each on 16 vCPUs (AMD EPYC, Intel Xeon)."]}